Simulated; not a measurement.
{"formula": "Pt2InGe", "space_group": "Pbcm", "property": "orbital make-up of the electronic states", "method": {"name": "r²SCAN, with Löwdin's projections of the states", "program": "our DFT code", "known_error": "In our tests on 61 crystals, our DFT code and VASP agreed within 0.05 eV on a centre and 1 point on a share nine times in ten, but another choice of orbitals often changes a share by 10 to 60% of itself, and typically moves a centre by 0.1 eV, or by 0.3 for an early metal's d and 0.7 for a metal's p."}, "notes": ["Our DFT code projects the states on free atoms' orbitals, made orthogonal by Löwdin's method, and our own script averages over energy, so counts and shares are approximate.", "A shell's centre is the mean energy of the middle 80% of its filled states, over all its element's atoms, and its marks are the means around their 10% and 90% points. Its count includes its share of the bonds, so a formally empty shell has one too.", "Energies are from the Fermi level, and states are counted down to −12 eV, or −17 for In 5s, In 5p, Ge 4s and Ge 4p. A shell may have gaps between its marks, so its centre is a mean and needn't be a level. Weight in a distant band can pull a mark far out, and the centre too.", "Densities of states are of both spins, and are converged to about 5%, except beside narrow peaks and in dips. Those at the Fermi level are averaged over about 0.1 eV, so beside a steep edge they take in its tail.", "The rest of the states lies in shells that aren't named, such as most elements' outer s, or in no orbital, as between the atoms. Most metals' empty p shells aren't projected on, so their neighbours' counts and shares take in part of that weight.", "These states are calculated without spin–orbit coupling, which would split In 5p and Pt 5d."], "structure": {"cell": {"a": 7.671, "b": 7.006, "c": 5.485}, "sites": [["Pt", "4c", 0.0986, 0.25, 0], ["Pt", "4c", 0.663, 0.25, 0], ["In", "4d", 0.3831, 0.0914, 0.25], ["Ge", "4d", 0.1238, 0.5575, 0.25]], "relaxed_in": "r²SCAN", "starting_structure": "a calculated one from the Alexandria database"}, "values": {"filled_shells": {"Pt 5d": {"electrons_per_atom": 9.0, "centre_eV": -3.87, "lower_mark_eV": -6.0, "upper_mark_eV": -2.1}, "In 5s": {"electrons_per_atom": 1.2, "centre_eV": -5.94, "lower_mark_eV": -8.3, "upper_mark_eV": -1.6}, "In 5p": {"electrons_per_atom": 1.9, "centre_eV": -3.92, "lower_mark_eV": -8.3, "upper_mark_eV": -0.7}, "Ge 4s": {"electrons_per_atom": 1.5, "centre_eV": -9.27, "lower_mark_eV": -11.3, "upper_mark_eV": -2.4}, "Ge 4p": {"electrons_per_atom": 2.6, "centre_eV": -4.45, "lower_mark_eV": -7.3, "upper_mark_eV": -0.9}}, "states_at_the_fermi_level_per_eV_per_atom": 0.34, "mean_states_per_eV_per_atom_in_ranges_from_the_fermi_level": {"−1.5 to 0 eV": 0.3, "−0.3 to 0 eV": 0.31, "0 to 0.3 eV": 0.35, "0 to 1.5 eV": 0.37}, "shares_at_the_fermi_level_percent": {"Pt 5d": 31, "Ge 4p": 26, "In 5p": 23, "In 5s": 6, "Ge 4s": 5, "the rest": 8}, "states_at_the_fermi_level_per_eV_per_atom_of_its_element": {"Pt 5d": 0.21, "In 5s": 0.087, "In 5p": 0.31, "Ge 4s": 0.068, "Ge 4p": 0.36}}, "ground_state": {"method": "r²SCAN", "program": "our DFT code", "energy_above_hull_meV_per_atom": 1, "magnetic_order": "none"}, "notes_on_the_results": {"notes": ["Within 1.5 eV of the Fermi level the density of states, per eV and atom and averaged over about 0.1 eV, is highest (0.45) at +1.10 eV. Within 1.5 eV of the Fermi level it is lowest (0.28) at −0.70 eV."]}, "run_times": {"this_property": ["Our DFT code, r²SCAN single point with density of states (16 atoms, 175 k-points, 1,080-point k-mesh for the density of states): 72 s on 16 vCPUs (Intel Xeon)."]}}